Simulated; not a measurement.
{"formula": "La2Pd4SbAs3", "space_group": "P-4m2", "property": "Mössbauer parameters", "of": {"nucleus": "121Sb"}, "method": {"name": "r²SCAN", "program": "dft", "known_error": "In our tests its isomer shifts missed 16 measured ones by 0.5 mm/s on average, and its quadrupole couplings missed 83 measured ones of various elements, three of them Sb's, by 10% in the median."}, "notes": ["The parameters are for atoms at rest. Velocities are for the γ ray of 37.13 keV. The coupling is eQVzz, for the ground level's tabulated quadrupole moment Q of −543 mb (Stone, IAEA, INDC(NDS)-0833, 2021).", "The isomer shift is against InSb, from the density at the nucleus by a straight line that is fitted to the measured shifts of 16 sites. In our tests that line put InSb itself at +0.47 mm/s, and not at zero. How well it ranks similar crystals hasn't been tested.", "Spin–orbit coupling is left out, which can move the gradients at and beside Sb. In our tests it moved some heavy elements' by next to nothing, and Bi's in Bi₂Se₃ by over half."], "structure": {"cell": {"a": 4.471, "c": 10.28}, "sites": [["La", "2g", 0, 0.5, 0.236], ["Pd", "1a", 0, 0, 0], ["Pd", "1b", 0.5, 0.5, 0], ["Pd", "2g", 0, 0.5, 0.6335], ["Sb", "1c", 0.5, 0.5, 0.5], ["As", "1d", 0, 0, 0.5], ["As", "2g", 0, 0.5, 0.8732]], "relaxed_in": "r²SCAN", "starting_structure": "a calculated one from the Alexandria database"}, "values": {"sites": {"Sb": {"isomer_shift_mm_per_s": -0.19, "quadrupole_coupling_mm_per_s": 8.32, "Vzz_1e21_V_per_m2": -19.0, "asymmetry": 0, "Vzz_axis": "along c"}}}, "ground_state": {"method": "r²SCAN", "program": "dft", "energy_above_hull_meV_per_atom": 47, "magnetic_order": "none"}, "notes_on_the_results": {"notes": ["By Löwdin's projections, Sb's valence shell holds 1.60 s and 3.37 p electrons, of which the p orbital along the axis of Vzz holds 1.27 electrons, and the two across it 1.05 each on average. These counts move charge from anions to cations, so they compare only between sites with like neighbours, and to about 0.03 electron. In our tests such counts followed large changes of a gradient, but not always those of about 10%. In a few test crystals an s electron was worth about −19 mm/s of shift, and a p electron +1."]}, "run_times": {"this_property": ["r²SCAN single point with electric field gradients, 2 runs (10 atoms): 24 s (968 k-points) and 31 s (1,960 k-points) on 16 vCPUs.", "r²SCAN single point (10 atoms, 432 k-points): 54 s on 4 vCPUs (AMD EPYC).", "Together these used 18 vCPU-minutes."]}}